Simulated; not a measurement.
{"formula": "TeSe5", "space_group": "C2", "property": "point defect", "of": {"defect": "Br on Se's site", "site": ["Se", "4c", 0.1146, 0.6126, 0.3391]}, "method": {"name": "HSE06 supercell at one k-point, with the atoms held where r²SCAN+rVV10 left them after a search in PBEsol, and corrected for its size", "program": "VASP 6.6.1, with our DFT code for the band gap and the permittivities, and pydefect 0.10.1 for the correction", "known_error": "Twenty donors' levels were 0.13 eV from measured ones on average, but the eight deeper than 0.1 eV were 0.3 off and the worst 1.2."}, "notes": ["Only the nearest neighbours are listed, so longer bonds may be left out.", "The remaining notes are on the crystal's structure and ground state.", "Without spin–orbit coupling, a narrow gap in r²SCAN+rVV10 of a compound of Sb, Te, Hg or Tl can be too wide as well as too narrow."], "caution": "Some of these results are doubtful; see the notes after them.", "structure": {"cell": {"a": 7.542, "b": 4.278, "c": 10.382, "beta": 90.66}, "sites": [["Te", "2a", 0, 0, 0], ["Se", "2b", 0, 0.9516, 0.5], ["Se", "4c", 0.1146, 0.6126, 0.3391], ["Se", "4c", 0.1149, 0.6164, 0.824]], "relaxed_in": "r²SCAN+rVV10", "starting_structure": "a calculated one, made by putting other elements into a structure from the Materials Project or the Crystallography Open Database and relaxing it with the learned potential PET-OMat"}, "values": {"host_band_gap_eV": 1.38, "stable_charges": [1, 0, -1], "transition_levels": [{"charges": "+1/0", "above_valence_band_eV": 0.76, "below_conduction_band_eV": 0.62}, {"charges": "0/-1", "above_valence_band_eV": 0.96, "below_conduction_band_eV": 0.42}]}, "ground_state": {"method": "r²SCAN+rVV10", "program": "our DFT code", "energy_above_hull_meV_per_atom": 1, "magnetic_order": "none"}, "notes_on_the_results": {"notes": ["Charges from +1 to −1 were calculated, in a supercell of 48 atoms whose images lie 11.4 Å apart. There, at one mean-value k-point, away from Γ, VASP relaxed 13 defect structures with PBEsol, and then, with r²SCAN+rVV10, the best at each charge that the defect held. A relaxation stops, often at its first step in the second functional, once it is predicted to gain under 4 meV more in the first or 8 meV in the second, and that gain is counted. One that runs out of steps may have up to 50 meV left. The size correction (after Kumagai and Oba) uses a static permittivity of 12.1 to 19.0 by axis. Of three sites it is on the one that is lowest at a charge of +1, by 0.02 and 0.27 eV in PBEsol. Its other charges were started only there, and on another site its levels may differ. Of the five sites that Se has, only three were calculated.", "VASP then ran HSE06 on three of the defect's structures and on the perfect cell, with the atoms held. Those are the states that were stable in r²SCAN or might become so, and the hybrid hasn't tested any other charge. The valence-band top is the perfect cell's highest level, moved by r²SCAN's step from its k-point to the true top, and the gap of 1.4 eV is HSE06's by our DFT code. These values leave out spin–orbit coupling, which narrows the ground state's gap by 0.03 eV.", "As the Fermi level rises through the gap, the defect's charge goes from +1 to 0, then −1. (+1/0) lies 0.76 eV above the valence-band top and 0.62 eV below the conduction-band bottom. (0/−1) lies 0.96 eV above the valence-band top and 0.42 eV below the conduction-band bottom.", "Counting from the valence-band top, the study from r²SCAN+rVV10's energies, in the same gap, has (+1/0) at 0.71 eV; (0/−1) at 0.85 eV.", "At a charge of +1, it has 2 Se at 2.66 to 2.80 Å, where Se had 2 Se at 2.38 to 2.41 Å, and lies 0.3 Å off the site. At a charge of 0, with one unpaired electron and 51% of the atoms' spin on one Se, it has 1 Se at 2.48 Å, where Se had 2 Se at 2.38 to 2.41 Å (of which 1 Se is now 3.16 Å away), and lies 0.4 Å off the site. At a charge of −1, it has 1 Se at 2.44 Å, where Se had 2 Se at 2.38 to 2.41 Å (of which 1 Se is now 3.41 Å away), and lies 0.9 Å off the site.", "The charge 0 is stable by only 0.10 eV, which is within this method's error, so it may not be stable at all.", "The remaining notes are on the crystal's structure and ground state.", "The crystal's relaxation began in space group P1 with 6 atoms in the primitive cell, and ended within 0.03 Å of the higher symmetry of space group C2."]}, "run_times": {"this_property": ["Our DFT code, r²SCAN single point, 2 runs (6 atoms): 14 s (60 k-points) and 28 s (252 k-points) on 4 vCPUs (Intel Xeon).", "Our DFT code, r²SCAN single point with band energies, 5 runs (6 atoms): from 8 s (60 k-points, bands at 15 k-points) to 53 s (60 k-points, bands at 166 k-points) on 4 vCPUs, summing to 2.1 min.", "Our DFT code, HSE06 single point with band energies (6 atoms, 96 k-points, bands at 7 k-points): 2.3 min on 16 vCPUs (Intel Xeon).", "Our DFT code, r²SCAN DFPT Γ-point phonons, permittivity and Born charges with their ground state (6 atoms, 168 k-points, 1,014-point k-mesh for the density and further k-points of its own for the field's response): 5.0 min on 16 vCPUs (Intel Xeon).", "pydefect, finite-size charge corrections, 14 runs: 2 to 3 s each on 4 vCPUs (AMD EPYC), summing to 36 s.", "Its runs, timed or not, include those on the perfect crystal, and the semilocal search for the defect's structures."]}}